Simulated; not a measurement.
{"formula": "LaY2Pt9", "space_group": "R-3m", "property": "electric field gradients and quadrupole couplings", "method": {"name": "r²SCAN", "program": "dft", "known_error": "These runs use's own PAW data, which differ from the ground state's."}, "notes": ["The gradients are for atoms at rest. Vzz is the tensor's principal value of largest size. A coupling is the size of eQVzz/h, for the isotope's tabulated quadrupole moment Q (Stone, IAEA, INDC(NDS)-0833, 2021). A site's number counts its element's sites in the structure's order.", "Spin–orbit coupling is left out, which can move the gradients at and beside Pt. In our tests it moved some heavy elements' by next to nothing, and Bi's in Bi₂Se₃ by over half."], "caution": "Some of these results are doubtful; see the notes after them.", "values": {"sites": {"La": {"Vzz_1e21_V_per_m2": 16.4, "asymmetry": 0.0, "isotope": "139La", "quadrupole_coupling_size_MHz": 81.4, "highest_NQR_line_MHz": 17.5}, "Y": {"Vzz_1e21_V_per_m2": 1.41, "asymmetry": 0.0}, "Pt1": {"Vzz_1e21_V_per_m2": -19.0, "asymmetry": 0.0, "Vzz_axis": "along c"}, "Pt2": {"Vzz_1e21_V_per_m2": -17.6, "asymmetry": 0.0, "Vzz_axis": "along c"}, "Pt3": {"Vzz_1e21_V_per_m2": -21.6, "asymmetry": 0.59, "Vzz_axis": "at 45° to its shortest bond (to Pt)"}}}, "structure": {"cell": {"a": 5.412, "c": 26.425}, "sites": [["La", "3a", 0, 0, 0], ["Y", "6c", 0, 0, 0.1406], ["Pt", "3b", 0, 0, 0.5], ["Pt", "6c", 0, 0, 0.3329], ["Pt", "18h", 0.1642, 0.8358, 0.2474]], "relaxed_in": "r²SCAN", "starting_structure": "a calculated one from the Alexandria database"}, "ground_state": {"method": "r²SCAN", "program": "dft", "energy_above_hull_meV_per_atom": 13, "magnetic_order": "none"}, "notes_on_the_results": {"notes": ["By Löwdin's projections in the DFT code, Pt1's d orbitals hold 8.92 electrons, and dxy + dx²−y² − (dxz + dyz)/2 − dz² is +0.17, with z along the axis of Vzz; Pt2's d orbitals hold 9.03 electrons, and dxy + dx²−y² − (dxz + dyz)/2 − dz² is +0.16, with z along the axis of Vzz; Pt3's d orbitals hold 8.96 electrons, and dxy + dx²−y² − (dxz + dyz)/2 − dz² is +0.11, with z along the axis of Vzz. These counts move charge from anions to cations, so they compare only between sites with like neighbours, and to about 0.03 electron. A positive imbalance makes Vzz more positive, but uneven p orbitals, which aren't counted, often outweigh it.", "The gradient at Pt1, Pt2 and Pt3 is what is left of large parts that cancel.", "At La and Y, a coarser mesh of k-points may change the gradient by up to a quarter, or by 0.04 × 10²¹ V/m² where it is small.", "We haven't compared a gradient at Pt1, Pt2 and Pt3 with measurement, so the known error doesn't cover it."]}, "run_times": {"this_property": ["r²SCAN single point with electric field gradients (12 atoms, 864 k-points): 2.0 min on 4 vCPUs (Intel Xeon).", "r²SCAN single point with electric field gradients on a coarser k-mesh as a check (12 atoms, 500 k-points): 61 s on 4 vCPUs (Intel Xeon).", "r²SCAN single point (12 atoms, 500 k-points): 43 s on 4 vCPUs (AMD EPYC).", "Together these used 15 vCPU-minutes."]}}